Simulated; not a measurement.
{"formula": "Cu2RhSeS2", "space_group": "C2/m", "property": "orbital make-up of the electronic states", "method": {"name": "r²SCAN, with Löwdin's projections of the states", "program": "our DFT code", "known_error": "In our tests on 61 crystals, our DFT code and VASP agreed within 0.05 eV on a centre and 1 point on a share nine times in ten, but another choice of orbitals often changes a share by 10 to 60% of itself, and typically moves a centre by 0.1 eV, or by 0.3 for an early metal's d and 0.7 for a metal's p."}, "notes": ["Our DFT code projects the states on free atoms' orbitals, made orthogonal by Löwdin's method, and our own script averages over energy, so counts and shares are approximate.", "A shell's centre is the mean energy of the middle 80% of its filled states, over all its element's atoms, and its marks are the means around their 10% and 90% points. Its count includes its share of the bonds, so a formally empty shell has one too.", "Energies are from the Fermi level, and states are counted down to −12 eV, or −17 for Se 4p and S 3p. A shell may have gaps between its marks, so its centre is a mean and needn't be a level. Weight in a distant band can pull a mark far out, and the centre too.", "Densities of states are of both spins, and are converged to about 5%, except beside narrow peaks and in dips. Those at the Fermi level are averaged over about 0.1 eV, so beside a steep edge they take in its tail.", "The rest of the states lies in shells that aren't named, such as most elements' outer s, or in no orbital, as between the atoms. Most metals' empty p shells aren't projected on, so their neighbours' counts and shares take in part of that weight.", "These states are calculated without spin–orbit coupling, which would split Se 4p."], "structure": {"cell": {"a": 17.841, "b": 3.628, "c": 6.683, "beta": 94.7}, "sites": [["Cu", "4i", 0.0318, 0, 0.1814], ["Cu", "4i", 0.2993, 0, 0.5405], ["Rh", "4i", 0.3436, 0, 0.9504], ["Se", "4i", 0.2455, 0, 0.2067], ["S", "4i", 0.0938, 0, 0.8817], ["S", "4i", 0.4183, 0, 0.6646]], "relaxed_in": "r²SCAN", "starting_structure": "a calculated one from the Open Quantum Materials Database"}, "values": {"filled_shells": {"Cu 3d": {"electrons_per_atom": 9.6, "centre_eV": -2.7, "lower_mark_eV": -4.5, "upper_mark_eV": -1.3}, "Rh 4d": {"electrons_per_atom": 7.9, "centre_eV": -2.97, "lower_mark_eV": -5.5, "upper_mark_eV": -1.0}, "Se 4p": {"electrons_per_atom": 4.5, "centre_eV": -4.25, "lower_mark_eV": -6.6, "upper_mark_eV": -0.9}, "S 3p": {"electrons_per_atom": 4.6, "centre_eV": -3.87, "lower_mark_eV": -6.0, "upper_mark_eV": -0.7}}, "states_at_the_fermi_level_per_eV_per_atom": 0.59, "mean_states_per_eV_per_atom_in_ranges_from_the_fermi_level": {"−1.5 to 0 eV": 0.76, "−0.3 to 0 eV": 0.59, "0 to 0.3 eV": 0.55, "0 to 1.5 eV": 0.35}, "shares_at_the_fermi_level_percent": {"S 3p": 45, "Cu 3d": 26, "Rh 4d": 17, "Se 4p": 9, "the rest": 3}, "states_at_the_fermi_level_per_eV_per_atom_of_its_element": {"Cu 3d": 0.46, "Rh 4d": 0.59, "Se 4p": 0.34, "S 3p": 0.8}}, "ground_state": {"method": "r²SCAN", "program": "our DFT code", "energy_above_hull_meV_per_atom": 109, "magnetic_order": "none"}, "notes_on_the_results": {"notes": ["Within 1.5 eV of the Fermi level the density of states, per eV and atom and averaged over about 0.1 eV, is highest (1.16) at the lower end of that range. Unaveraged, it is under 0.002, as in a gap or a very light band, from about +0.33 to +0.63 eV."]}, "run_times": {"this_property": ["Our DFT code, r²SCAN single point with density of states (12 atoms, 600 k-points, 3,610-point k-mesh for the density of states): 3.4 min on 16 vCPUs (Intel Xeon)."]}}